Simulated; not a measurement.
{"molecule": "HfFCl", "what": "The cross section and rate for the ionisation of chlorofluorohafnium by electrons, with its polarisability, in the gas", "formula": "ClFHf", "about": "Each species is calculated as one molecule in vacuum, in its lowest form found. Molecules are chosen to fill series, and some have never been made.", "series": ["The ions of MFCl, in the gas", "The ions of HfClX, in the gas", "The ions of HfFX, in the gas", "The ions of HfFₙCl, in the gas", "The ions of HfF₂₋ₙClₙ, in the gas", "The ions of HfFClₙ, in the gas"], "method": {"structure": "The lowest form found of the neutral, a singlet, from starts that the learned potential OrbMol-v2 proposed. It was relaxed in ωB97X-D3(BJ), in PySCF.", "cross_section": "The binary-encounter-Bethe (BEB) model of Kim and Rudd (Phys. Rev. A 50, 3954), a formula with no fitted constant, on the binding and kinetic energies of Hartree–Fock orbitals from PySCF 2.15.1. Those are in def2-TZVP. The level with the largest share (92%) of the orbital that ωB97X-D3(BJ)'s ion lacks is moved to ωB97M-V's vertical ionisation energy, as is any that lies above that, and the others keep Hartree–Fock's energies, which are often too deep. The rates depend strongly on those levels, so they're rougher than the peak. It's the total over all the ions that a collision gives, but leaves out excitation followed by autoionisation. Orbitals of like energies are listed together. Atoms beyond Ne have that basis uncontracted, and SBKJC core potentials, after Huo and Kim (Chem. Phys. Lett. 319, 576). Ionisation from those cores is left out.", "on_G₀W₀'s_levels": "The same sum, on ωB97X-D3(BJ)'s orbitals in that basis, with their binding energies from PySCF's G₀W₀ (density-fitted, by analytic continuation), and with no level moved. Each estimates a band of the photoelectron spectrum, without spin–orbit coupling, though beyond about 20 eV a real band often breaks up into satellites. Levels that DFT puts deeper than 40 eV only keep DFT's energies, and are marked so. A level's make-up is Löwdin's, in the free atoms' orbitals. Each spin has levels of its own, which only roughly stand for the ion's multiplets.", "dipole_and_polarisability": "ωB97M-V without its VV10 term, in PySCF, with all electrons in x2c-TZVPPall and diffuse functions. The polarisability is the electronic part alone, from the dipole in small static fields."}, "checks_against_measurements": ["On 1 measured peak cross section of a transition metal's compound, BEB on Hartree–Fock's levels is off by 0.30 Å² (2.0%), but that is too few to judge. BEB on G₀W₀'s levels is off by 9.7%.", "The rates, and the cross sections away from the peak, aren't checked.", "On 23 measured first photoelectron bands of transition metals' compounds (mostly closed shells), G₀W₀ is off by a mean of 0.25 eV (2.6%) and at most 0.7 eV, which passes the limit of 5% that was set beforehand. Their deeper levels aren't checked.", "On 16 measured polarisabilities (of hydrides, halides, three metallocenes and OsO4), ωB97M-V is off by a mean of 0.31 Å³ (3.6%), which passes the limit of 6% that was set beforehand, as do its trends. It had no case like this one, so this counts as unchecked."], "doubts": ["Some of these results are doubtful; see the notes after them."], "vertical_ionisation_energy_eV": {"ωB97M-V": 8.08, "PBE0-D3(BJ)": 7.93, "r²SCAN-D4": 7.92, "B2GP-PLYP-D3(BJ)": 7.95, "CCSD(T)": 8.03}, "Hartree–Fock_orbitals_[binding_eV,kinetic_eV,electrons]": [[8.2, 20.7, 2, "moved to the ionisation energy"], [12.9, 22.4, 4], [13.9, 28.2, 2], [17.3, 79.0, 4], [18.0, 80.7, 2], [29.2, 15.9, 2], [41.0, 100.2, 2], [46.0, 43.8, 4], [47.2, 49.4, 2], [82.8, 33.2, 2], [714.8, 1013.4, 2]], "BEB_cross_section_Å²": {"10 eV": 0.557, "12 eV": 1.09, "15 eV": 2.13, "20 eV": 4.01, "30 eV": 6.41, "50 eV": 8.15, "70 eV": 8.5, "100 eV": 8.24, "200 eV": 6.57, "500 eV": 3.92, "1000 eV": 2.39}, "its_peak": {"eV": 71, "Å²": 8.5}, "BEB_rate_coefficient_for_Maxwellian_electrons_m³_per_s": {"kT = 2 eV": {"value": 5.9e-16, "with_the_methods'_highest_and_lowest_ionisation_energies": [5.9e-16, 6.5e-16]}, "kT = 3 eV": {"value": 3.3e-15, "with_the_methods'_highest_and_lowest_ionisation_energies": [3.3e-15, 3.6e-15]}, "kT = 5 eV": {"value": 1.6e-14, "with_the_methods'_highest_and_lowest_ionisation_energies": [1.6e-14, 1.7e-14]}, "kT = 10 eV": {"value": 7e-14, "with_the_methods'_highest_and_lowest_ionisation_energies": [7e-14, 7.1e-14]}}, "on_G₀W₀'s_levels": {"G₀W₀_levels_[binding_eV,kinetic_eV,electrons,make-up]": [[7.8, 19.3, 2, "61% Hf 6s, 33% Hf 5d"], [12.4, 23.4, 4, "91% Cl 3p"], [13.2, 31.7, 2, "81% Cl 3p"], [15.2, 78.7, 4, "90% F 2p"], [15.9, 78.4, 2, "83% F 2p"], [24.7, 16.0, 2, "90% Cl 3s"], [35.5, 106.6, 2, "86% F 2s"], [42.7, 44.1, 6, "97% Hf 5p", "DFT's"], [75.0, 33.7, 2, "99% Hf 5s", "DFT's"], [673.6, 1012.9, 2, "100% F 1s", "DFT's"]], "BEB_cross_section_Å²": {"8 eV": 0.0663, "10 eV": 0.725, "12 eV": 1.31, "15 eV": 2.59, "20 eV": 4.77, "30 eV": 7.38, "50 eV": 9.23, "70 eV": 9.55, "100 eV": 9.2, "200 eV": 7.28, "500 eV": 4.31, "1000 eV": 2.63}, "its_peak": {"eV": 69, "Å²": 9.55}, "BEB_rate_coefficient_for_Maxwellian_electrons_m³_per_s": {"kT = 2 eV": 7.6e-16, "kT = 3 eV": 4.1e-15, "kT = 5 eV": 2e-14, "kT = 10 eV": 8.1e-14}, "agreement": "Its first level, at 7.79 eV, is 3% below ωB97M-V's vertical ionisation energy without its spin–orbit shift. Its peak is 12% above that on Hartree–Fock's levels, and its rate at kT = 3 eV is 24% above theirs."}, "in_ωB97M-V": {"dipole_moment_D": 0.96, "mean_polarisability_Å³": 11.3}, "atoms_in_ωB97X-D3(BJ)_Å": "Hf 0.000 0.000 0.000; F 1.654 -0.815 0.449; Cl -2.073 -0.503 -0.926", "notes_on_the_results": {"doubts": ["In the reference determinant of CCSD(T), HfFCl is a mixture of spins (⟨S²⟩ is 0.48, against 0.00 for a pure singlet), which makes CCSD(T) less sure."]}, "run_times": ["ωB97X-D3(BJ) relaxations of a neutral species, with its vibrations, and its single points in four functionals and with spin–orbit coupling, and its ions at that structure, its Hartree–Fock orbitals and its dipole in small fields, in PySCF (3 atoms): 594 s on 4 vCPUs (AMD EPYC).", "ωB97X-D3(BJ) single points of a neutral and its cation, with the neutral's Hartree–Fock orbitals and G0W0 levels, in PySCF (3 atoms): 50 s on 4 vCPUs (AMD EPYC)."]}